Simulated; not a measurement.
{"formula": "CoCrWO6", "space_group": "P4_2nm", "property": "lattice thermal conductivity", "of": {"temperature_K": 600}, "method": {"name": "the phonons' Boltzmann equation with three-phonon, four-phonon and isotope scattering but none by spins, and wave-like tunnelling between branches, on forces from r²SCAN+U", "program": "The DFT code, phono3py 4.13 and FourPhonon 1.3, with our own scripts for the force constants", "known_error": "In our test of r²SCAN near 300 K on 44 crystals that are bonded in three dimensions, it lay typically 13% above single crystals' measured values and 50% above polycrystals', and one in ten was off by a factor of 2. None of those was a metal or a magnet, or held hydrogen."}, "notes": ["Cr and W are ordered here on sites with like surroundings, over which a real sample may mix them at random. The conductivity is the ordered model's. Scattering by disorder is left out, so the disordered alloy's may be several times lower, above all where it mixes unlike masses.", "The conductivity is a mean over directions, for the perfect lattice as it is at 0 K, whether or not that survives to this temperature.", "The force constants were fitted to the forces in 78 randomly displaced supercells, with Born charges found by perturbation theory with PBEsol+U, on the crystal as relaxed in that, with a U of 3.32 eV on Co, 2.8 eV on Cr and 6.2 eV on W.", "The strongest bonds set the cubic forces' share, which says little of a loosely held atom.", "The carriers' medians are weighted by the heat that each mode carries, and that of the free path needn't be the product of the other two. These medians follow whichever modes still carry the heat, so more scattering can raise them.", "Branches are counted from the lowest at each wavevector.", "The phonons' mesh has 405 wavevectors, and a listed mode's share of the heat is that of all its equivalent wavevectors together. The modes nearest Γ also stand for the longer waves that the mesh misses, so their shares, and those of the lowest frequencies, depend on the mesh.", "Tunnelling between branches is in the conductivity, and is left out of the shares of the heat and of the medians.", "The heat capacity and the diffusivity too are the vibrations' alone.", "Wavevectors q are in the reciprocal axes of the conventional cell.", "The values leave out spin–orbit coupling.", "The remaining notes are on the crystal's structure and ground state.", "In our tests on oxides, the gap in r²SCAN with a U missed measured ones by 0.5 eV on average, and was about as often too wide as too narrow.", "r²SCAN+U can choose the wrong magnetic order, or give one to a crystal that really has none."], "values": {"conductivity_W_per_m_K": 10, "conductivity_by_axis_W_per_m_K": {"a": 10, "b": 10, "c": 11}, "isotopically_pure_conductivity_W_per_m_K": 10, "conductivity_in_100_nm_grains_W_per_m_K": 6.6, "conductivity_by_axis_within_one_100_nm_grain_W_per_m_K": {"a": 6.7, "b": 6.7, "c": 6.3}, "frequency_below_which_heat_is_carried_in_100_nm_grains_cm-1": {"50%": 104, "90%": 295}, "percent_of_heat_by_the_lowest_three_branches_in_100_nm_grains": 58, "lattice_thermal_diffusivity_mm2_per_s": 2.8, "isochoric_heat_capacity_MJ_per_m3_K": 3.74, "heat_carriers": {"median_free_path_nm": 50, "median_speed_km_per_s": 3.7, "median_lifetime_ps": 13, "percent_of_heat_capacity_that_carries_half_the_heat": 0.62}, "frequency_below_which_heat_is_carried_cm-1": {"50%": 75, "90%": 243}, "percent_of_heat_by_frequency_cm-1": {"0 to 50": 22, "50 to 100": 41, "100 to 150": 19, "150 to 200": 4, "200 to 250": 4, "250 to 300": 4, "300 to 350": 2, "over 350": 4}, "percent_of_heat_by_branch": {"1": 34, "2": 18, "3": 19, "4": 4, "5": 8, "6": 2, "7 to 54": 15}, "modes_that_carry_the_most_heat": [{"branch": 1, "at": "q = (1/9, 0, 1/5)", "equivalent_wavevectors": 8, "frequency_cm-1": 43, "speed_km_per_s": 3.7, "lifetime_ps": 55, "percent_of_heat": 5.6}, {"branch": 3, "at": "q = (0, 0, 1/5)", "equivalent_wavevectors": 2, "frequency_cm-1": 60, "speed_km_per_s": 7.7, "lifetime_ps": 46, "percent_of_heat": 5.4}, {"branch": 3, "at": "q = (1/9, 0, 0)", "equivalent_wavevectors": 4, "frequency_cm-1": 52, "speed_km_per_s": 6.2, "lifetime_ps": 29, "percent_of_heat": 4.9}, {"branch": 3, "at": "q = (1/9, 0, 1/5)", "equivalent_wavevectors": 8, "frequency_cm-1": 80, "speed_km_per_s": 6.9, "lifetime_ps": 13, "percent_of_heat": 4.4}, {"branch": 1, "at": "q = (1/9, 0, 0)", "equivalent_wavevectors": 4, "frequency_cm-1": 34, "speed_km_per_s": 4.1, "lifetime_ps": 45, "percent_of_heat": 3.3}, {"branch": 1, "at": "q = (1/9, 1/9, 1/5)", "equivalent_wavevectors": 8, "frequency_cm-1": 44, "speed_km_per_s": 3.5, "lifetime_ps": 37, "percent_of_heat": 3.0}, {"branch": 1, "at": "q = (2/9, 1/9, 1/5)", "equivalent_wavevectors": 16, "frequency_cm-1": 68, "speed_km_per_s": 4.0, "lifetime_ps": 14, "percent_of_heat": 2.4}, {"branch": 1, "at": "q = (1/9, 1/9, 0)", "equivalent_wavevectors": 4, "frequency_cm-1": 30, "speed_km_per_s": 2.8, "lifetime_ps": 81, "percent_of_heat": 2.4}], "heat_capacity_weighted_anharmonic_linewidth_percent_of_frequency": 2.1, "cubic_forces_at_classical_thermal_displacements_percent_of_harmonic": 20, "four_phonon_percent_of_heat_carrying_phonons_scattering": 6, "tunnelling_percent_of_conductivity": 5}, "structure": {"cell": {"a": 4.535, "c": 8.787}, "sites": [["Co", "2a", 0, 0, 0], ["Cr", "2a", 0, 0, 0.3312], ["W", "2a", 0, 0, 0.6637], ["O", "4c", 0.1922, 0.1922, 0.8307], ["O", "4c", 0.1971, 0.1971, 0.1628], ["O", "4c", 0.2006, 0.2006, 0.5061]], "relaxed_in": "r²SCAN+U (U = 2.3 eV on Co, 1 eV on Cr and 3 eV on W)", "starting_structure": "a calculated one from the Alexandria database"}, "ground_state": {"method": "r²SCAN+U", "program": "dft", "energy_above_hull_meV_per_atom": 50, "magnetic_order": "antiferromagnetic"}, "notes_on_the_results": {"notes": ["The forces are those of the antiferromagnetic state that was calculated, at 0 K. Its spins or orbitals then have less symmetry than the crystal, so the fit averages the force constants over their domains, and misses the harmonic forces by 1.5%. Heat that the spins carry is left out, and so is their scattering of phonons. That scattering would lower the lattice's part, above all where the spins are disordered. In our test at 300 K, MnF₂, MnO and MnTe, and NiO and Fe₂O₃ with a U, came out at 0.7 to 1.4 times their measured conductivities, but Cr₂O₃ at 3.4 times.", "The conductivity would be 6% higher without four-phonon scattering, and unchanged in the relaxation-time approximation.", "Our own correction for the longest sound waves, which phono3py's mesh samples poorly, gives 15% of the conductivity.", "The grains' walls are taken to scatter every phonon. The conductivity in grains includes 0.56 W/(m K) of tunnelling, which was calculated again with the walls' scattering added to the modes' widths. The values by axis within one grain include tunnelling.", "Tunnelling isn't calculated again for the mean values without four-phonon scattering and with one isotope of each element, but is held at 0.56 W/(m K).", "By the fitted force constants, the lowest optical mode at Γ is 97 cm⁻¹, moving the atoms mostly perpendicular to c, with 80% of its kinetic energy on W; and the lowest mode of the waves that double the cell, at Z, is 68 cm⁻¹, moving the atoms mostly perpendicular to c, with 62% of its kinetic energy on W, 16% on O and 12% on Co. A mode can be low because its atoms are heavy, so these shares needn't show which atom is held most loosely.", "A separate calculation of its harmonic spectrum, by frozen waves, found no imaginary mode at its own wavevectors."]}, "run_times": {"this_property": ["Drawing of randomly displaced supercells: 2 s on 4 vCPUs (Intel Xeon).", "r²SCAN+U single point, 82 runs (spin-polarised): from 35 s (54 atoms, 16 k-points) to 6.7 min (90 atoms, 8 k-points) on 16 vCPUs, summing to 2.6 h.", "PBEsol+U single point, 3 runs (18 atoms, spin-polarised): from 28 s (48 k-points) to 89 s (256 k-points) on 4 vCPUs (Intel Xeon), summing to 2.8 min.", "PBEsol+U relaxation (18 atoms, 100 k-points, spin-polarised, 8 steps): 19 s on 16 vCPUs (AMD EPYC).", "PBEsol+U single point with band energies, 2 runs (18 atoms, 192 k-points, spin-polarised): 26 s (bands at 43 k-points) and 40 s (bands at 142 k-points) on 16 vCPUs (Intel Xeon).", "PBEsol+U single point with band energies, 4 runs (18 atoms, 192 k-points, spin-polarised): from 27 s (bands at 16 k-points) to 41 s (bands at 8 k-points) on 4 vCPUs, summing to 2.1 min.", "PBEsol+U DFPT permittivity and Born charges with their ground state (18 atoms, 128 k-points, further k-points of its own for the field's response, spin-polarised): 2.8 min on 16 vCPUs (Intel Xeon).", "phono3py and FourPhonon, phonon Boltzmann transport with three-phonon scattering and randomly sampled four-phonon processes, after a fit of force constants to given forces (18 atoms, 405 three-phonon q-points): 2.6 min on 16 vCPUs (AMD EPYC).", "Together these used 43 vCPU-hours."]}}